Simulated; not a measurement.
{"formula": "Ca2Fe2CP2", "space_group": "C2/m", "property": "plasma frequency and Fermi velocity", "method": {"name": "r²SCAN", "program": "The DFT code and BoltzTraP2 26.3.1", "known_error": "In our tests on 28 metals, its plasma frequencies missed the measured ones by 13% in the median and were mostly too high, most of all in the magnets Fe and FeSn, at 1.7 and 2.6 times the measured."}, "notes": ["BoltzTraP2 interpolated the bands from 368 irreducible k-points. The sums over the Fermi surface are at 300 K, without spin–orbit coupling. The plasma frequency is Drude's, unscreened. All electrons are taken to have one mean free path λ, which isn't calculated. Correlations that make electrons heavier are left out.", "These are the figures of the magnetic order that is given, and can change much with that order.", "The remaining notes are on the crystal's structure and ground state.", "r²SCAN puts the magnetic metals Cr, Fe and Co too low in energy beside many of their compounds, so one that has been made can seem unstable, most of all where that element is among its competing phases.", "r²SCAN can give a metal moments that are too large, or that the real one lacks, and can choose the wrong order."], "caution": "Some of these results are doubtful; see the notes after them.", "values": {"plasma_frequency_eV": 0.82, "rms_fermi_velocity_1e5_m_per_s": 1.47, "resistivity_times_mean_free_path_1e-16_ohm_m2": 124, "lowest_plasma_frequency_eV": 0.46, "highest_plasma_frequency_eV": 1.03, "resistivity_times_mean_free_path_along_best_axis_1e-16_ohm_m2": 84.5, "resistivity_times_mean_free_path_along_worst_axis_1e-16_ohm_m2": 318}, "structure": {"cell": {"a": 10.726, "b": 3.792, "c": 6.737, "beta": 124.77}, "sites": [["Ca", "4i", 0.4411, 0, 0.6937], ["Fe", "4i", 0.1868, 0, 0.0703], ["C", "2a", 0, 0, 0], ["P", "4i", 0.1884, 0, 0.7387]], "relaxed_in": "r²SCAN", "starting_structure": "a calculated one from the Alexandria database"}, "ground_state": {"method": "r²SCAN", "program": "dft", "energy_above_hull_meV_per_atom": 83, "magnetic_order": "antiferromagnetic"}, "notes_on_the_results": {"notes": ["The plasma frequency is 1.03 eV along b, 0.85 at 15° from the normal to the bc plane and 0.46 at 15° from c, with a root mean square of 0.82. On their own k-mesh, these sums have 0.19 states per eV and atom at the Fermi level.", "The resistivity times λ is 84.5 × 10⁻¹⁶ Ω m² along b, 109 at 15° from the normal to the bc plane and 318 at 15° from c, with a harmonic mean of 124.", "In this method it has few carriers, whose number rests on a slight overlap of the bands, so these figures are only rough.", "The remaining notes are on the crystal's structure and ground state.", "In its magnetic order, a distortion shifts atoms by up to 0.01 Å, which is averaged out in the structure that is given."]}, "run_times": {"this_property": ["r²SCAN single point with band energies, 5 runs (28 atoms, 240 k-points, spin-polarised): from 71 s (bands at 53 k-points) to 2.6 min (bands at 320 k-points) on 16 vCPUs (AMD EPYC), summing to 10 min.", "BoltzTraP2, band interpolation and Boltzmann transport, 3 runs (28 atoms, 14 bands): from 3 s (53 irreducible k-points) to 3 s (368 irreducible k-points) on 4 vCPUs (AMD EPYC), summing to 9 s.", "Together these used 2.8 vCPU-hours."]}}